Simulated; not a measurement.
{"formula": "CuAu4ZnAl2", "space_group": "R-3m", "property": "relaxed structure and formation energy", "method": {"name": "r²SCAN", "program": "our DFT code", "known_error": "On alloys and other crystals with few anions or none in our tests, it missed measured formation enthalpies by 0.05 eV per atom and volumes by 1.5% on average. Its competing phases and elements may have used any of our builds. Put on one zero, their energies agreed within 0.13 meV per atom in nine of ten, but about one magnetic run in fifty ended in another state."}, "notes": ["A learned potential took the relaxation's first steps, and DFT finished it. No distortion of lower symmetry was looked for, except any that an order of spins or orbitals brings, so the crystal may be unstable against one.", "The values with spin–orbit coupling rest on a further run, with no atom moved. All the others leave it out. In our tests on six compounds, our DFT code and VASP differed by 0.01 eV per atom on average in the coupling's effect on the formation energy.", "The hull is built from a list of measured and predicted phases of these elements, in the same method. Most of those were relaxed by a learned potential and then loosely by DFT, which in a few left the potential's cell as it was.", "In our tests the cohesive energies of 22 transition metals missed by 0.4 eV per atom on average, and a compound carries its elements' errors in proportion.", "The states at the Fermi level are averaged over about 0.1 eV.", "A label such as Au1 counts that element's sites, in the structure's order.", "The formation energy is relative to fcc Cu, fcc Au, hcp Zn and fcc Al.", "Our list of phases has no other structure of this formula, so none was compared."], "values": {"formation_energy_eV_per_atom": -0.264, "energy_above_hull_meV_per_atom": 32, "cohesive_energy_eV_per_atom": 3.54, "band_gap_eV": 0.0, "states_at_fermi_level_per_eV_per_atom": 0.22, "unenhanced_sommerfeld_coefficient_mJ_per_K2_per_mol_of_atoms": 0.51, "density_g_per_cm3": 13.05, "volume_Å3_per_atom": 15.44, "magnetic_order": "none", "formation_energy_with_spin_orbit_eV_per_atom": -0.28, "band_gap_with_spin_orbit_eV": 0.0, "states_at_fermi_level_with_spin_orbit_per_eV_per_atom": 0.22, "dimensions_of_bonding": 3, "is_polar": false, "nearest_neighbours_Å": {"Au–Al": 2.67, "Au–Zn": 2.71, "Cu–Au": 2.72}, "neighbours": {"Cu": "8 Au (6 at 2.72 and 2 at 2.73 Å) and 6 Al at 3.10 Å", "Au1": "3 Zn at 2.71 Å, 1 Cu at 2.73 Å, 4 Al (3 at 2.74 and 1 at 2.78 Å) and 6 Au at 3.13 Å", "Au2": "4 Al (1 at 2.67 and 3 at 2.69 Å), 1 Zn at 2.71 Å, 3 Cu at 2.72 Å and 6 Au (3 at 3.13 and 3 at 3.15 Å)", "Zn": "8 Au at 2.71 Å and 6 Al at 3.17 Å", "Al": "8 Au at 2.67 to 2.78 Å, 3 Cu at 3.10 Å and 3 Zn at 3.17 Å"}, "lowest_mixture_of_other_formulas": [{"formula": "Au7Al4", "space_group": "P2_1/m", "share_of_atoms": 0.491, "formation_energy_eV_per_atom": -0.349, "structure_is_from": "our own calculations"}, {"formula": "Cu2AuAl", "space_group": "Pmmn", "share_of_atoms": 0.25, "formation_energy_eV_per_atom": -0.245, "structure_is_by_analogy": true}, {"formula": "AuZn", "space_group": "P2_13", "share_of_atoms": 0.214, "formation_energy_eV_per_atom": -0.232, "structure_is_by_analogy": true}, {"formula": "Au2Zn2Al", "space_group": "P2_1/m", "share_of_atoms": 0.045, "formation_energy_eV_per_atom": -0.313, "structure_is_from": "our own calculations"}], "energy_above_that_mixture_meV_per_atom": 32}, "structure": {"cell": {"a": 4.432, "c": 21.786}, "sites": [["Cu", "3a", 0, 0, 0], ["Au", "6c", 0, 0, 0.1252], ["Au", "6c", 0, 0, 0.3755], ["Zn", "3b", 0, 0, 0.5], ["Al", "6c", 0, 0, 0.2528]], "relaxed_in": "r²SCAN", "before_relaxation": {"source": "a calculated one from the Alexandria database", "space_group": "R-3m", "cell": {"a": 4.472, "c": 22.227}, "sites": [["Cu", "3a", 0, 0, 0], ["Au", "6c", 0, 0, 0.1249], ["Au", "6c", 0, 0, 0.3757], ["Zn", "3b", 0, 0, 0.5], ["Al", "6c", 0, 0, 0.2533]]}}, "notes_on_the_results": {"notes": ["The AuZn in the mixture lies 10 meV per atom below a measured form, which is in space group Pm-3m (COD 1510322).", "No lower state came from starting with parallel spins."]}, "run_times": {"relaxation_and_ground_state": ["The learned potential PET-MAD, first guess at the structure, which DFT may not use (8 atoms): 11 s on 4 vCPUs (AMD EPYC).", "Our DFT code, r²SCAN single point, 5 runs (8 atoms): from 7 s (108 k-points, spin-polarised) to 14 s (864 k-points) on 4 vCPUs (AMD EPYC), summing to 52 s.", "Our DFT code, r²SCAN relaxation (8 atoms, 338 k-points, 4 steps): 14 s on 4 vCPUs (AMD EPYC).", "Our DFT code, r²SCAN single point with band energies (8 atoms, 392 k-points, bands at 180 k-points): 23 s on 4 vCPUs (AMD EPYC).", "Our DFT code, r²SCAN single point with density of states (8 atoms, 196 k-points, 1,568-point k-mesh for the density of states): 18 s on 4 vCPUs (AMD EPYC).", "Our DFT code, r²SCAN+SOC single point with density of states (8 atoms, 196 k-points, 1,568-point k-mesh for the density of states): 20 s on 16 vCPUs (AMD EPYC).", "Together these used 13 vCPU-minutes."]}}